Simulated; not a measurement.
{"formula": "Cu2CdGeTeS3", "space_group": "Cm", "property": "Seebeck coefficient against doping and temperature", "of": {"carriers": "holes"}, "method": {"name": "Boltzmann equation at a constant relaxation time, on r²SCAN's bands with spin–orbit coupling", "program": "The DFT code and BoltzTraP2 26.3.1", "known_error": "In our tests on 18 doped crystals with gaps under 1 eV in r²SCAN, it missed 76 measured coefficients by 24 μV/K in the median, and nine in ten by under 100."}, "notes": ["BoltzTraP2 interpolated the bands from 558 k-points that symmetry leaves distinct, and misses further points near the edges by about 1 meV.", "The undoped values hang on the gap, and the coefficient above all on the assumption that electrons and holes have the same relaxation time. At 300 K they hold only for a perfect crystal, since a real one's defects can outnumber so few carriers. At 300 K the coefficient can be tens of μV/K off, since the sums count no state over 18 kT from the Fermi level.", "Each mass is that of one parabolic band with as many holes and the same conductivity or Seebeck coefficient. Those are of the holes alone, and count the undoped crystal's own among them.", "The values without an axis are for grains of all orientations side by side. In so low a symmetry the axes are the conductivity's principal ones, which are found anew at each doping and temperature.", "While one sign of carrier conducts, the coefficient depends on how the relaxation time changes with energy, and not on its length. The second set of values has scattering in proportion to the density of states, which in doped crystals missed measurements by more, nearly always falling short, and sometimes had the wrong sign.", "Doping only moves the Fermi level in the static crystal's bands, which is crude at 10²¹ per cm³. Phonon drag and polarons are left out, and whether the crystal can be so doped or so heated isn't calculated.", "The remaining notes are on the crystal's structure and ground state.", "r²SCAN puts Cu's and Ag's filled d levels too high, so such a compound's gap is typically 0.6 to 1.1 eV too narrow, and can close."], "caution": "Some of these results are doubtful; see the notes after them.", "values": {"net_doping_per_cm3": [1e+18, 1e+19, 1e+20, 1e+21], "seebeck_coefficient_microvolt_per_K": {"300 K": [533, 342, 185, 75], "600 K": [438, 480, 294, 133], "900 K": [-138, 320, 350, 172]}, "seebeck_coefficient_with_scattering_by_density_of_states_microvolt_per_K": {"300 K": [408, 218, 74, 36], "600 K": [-425, 254, 177, 68], "900 K": [-258, -312, 136, 99]}, "seebeck_coefficient_by_axis_microvolt_per_K": {"best conducting": {"300 K": [528, 337, 180, 71], "600 K": [544, 474, 287, 126], "900 K": [-10, 405, 342, 162]}, "second": {"300 K": [540, 348, 188, 73], "600 K": [323, 477, 292, 128], "900 K": [-209, 221, 344, 167]}, "third": {"300 K": [565, 377, 233, 104], "600 K": [160, 534, 352, 175], "900 K": [-249, 164, 402, 220]}}, "conductivity_over_relaxation_time_1e18_per_ohm_m_s": {"300 K": [0.038, 0.38, 3.3, 27], "600 K": [0.038, 0.29, 2.8, 25], "900 K": [0.33, 0.34, 2.5, 22]}, "conductivity_over_relaxation_time_by_axis_1e18_per_ohm_m_s": {"best conducting": {"300 K": [0.083, 0.81, 7.0, 52], "600 K": [0.069, 0.6, 5.8, 48], "900 K": [0.4, 0.59, 4.8, 42]}, "second": {"300 K": [0.026, 0.25, 2.3, 19], "600 K": [0.029, 0.2, 2.0, 17], "900 K": [0.34, 0.26, 1.7, 15]}, "third": {"300 K": [0.0068, 0.066, 0.64, 8.7], "600 K": [0.015, 0.08, 0.81, 9.3], "900 K": [0.25, 0.16, 0.91, 9.6]}}, "undoped_seebeck_coefficient_microvolt_per_K": {"300 K": -550, "600 K": -275, "900 K": -186}, "undoped_seebeck_coefficient_with_scattering_by_density_of_states_microvolt_per_K": {"300 K": -810, "600 K": -386, "900 K": -243}, "undoped_seebeck_coefficient_by_axis_microvolt_per_K": {"best conducting": {"300 K": -256, "600 K": -125, "900 K": -83}, "second": {"300 K": -677, "600 K": -342, "900 K": -237}, "third": {"300 K": -805, "600 K": -397, "900 K": -268}}, "undoped_conductivity_over_relaxation_time_1e18_per_ohm_m_s": {"300 K": 0.00011, "600 K": 0.041, "900 K": 0.37}, "undoped_conductivity_over_relaxation_time_by_axis_1e18_per_ohm_m_s": {"best conducting": {"300 K": 0.00013, "600 K": 0.046, "900 K": 0.43}, "second": {"300 K": 0.00012, "600 K": 0.044, "900 K": 0.39}, "third": {"300 K": 8.7e-05, "600 K": 0.033, "900 K": 0.29}}, "undoped_carriers_of_each_sign_per_cm3": {"300 K": 460000000000000.0, "600 K": 2.1e+17, "900 K": 2.4e+18}, "fermi_level_below_the_valence_band_top_eV": {"300 K": [-0.08, -0.02, 0.05, 0.18], "600 K": [-0.25, -0.13, -0.01, 0.16], "900 K": [-0.37, -0.27, -0.09, 0.12]}, "conductivity_mass_in_electron_masses": {"300 K": [0.73, 0.75, 0.85, 1.1], "600 K": [0.96, 0.96, 0.99, 1.1], "900 K": [1.1, 1.1, 1.1, 1.3]}, "seebeck_mass_in_electron_masses": {"300 K": [1.4, 1.4, 1.8, 2.6], "600 K": [2.1, 2.1, 2.3, 2.6], "900 K": [2.4, 2.4, 2.4, 2.5]}, "highest_power_factor_over_relaxation_time_1e10_W_per_m_K2_s": {"300 K": 16, "600 K": 43, "900 K": 65}, "doping_at_that_power_factor_per_cm3": {"300 K": 5e+20, "600 K": 9e+20, "900 K": 1e+21}, "seebeck_coefficient_at_that_power_factor_microvolt_per_K": {"300 K": 107, "600 K": 140, "900 K": 172}, "gap_of_these_bands_eV": 0.49}, "structure": {"cell": {"a": 8.033, "b": 7.992, "c": 6.672, "beta": 125.58}, "sites": [["Cu", "4b", 0, 0.2234, 0], ["Cd", "2a", 0.4881, 0, 0.4547], ["Ge", "2a", 0.9656, 0, 0.4669], ["Te", "2a", 0.3575, 0, 0.7596], ["S", "2a", 0.8784, 0, 0.7346], ["S", "4b", 0.3474, 0.2754, 0.2073]], "relaxed_in": "r²SCAN", "starting_structure": "a calculated one from the Open Quantum Materials Database"}, "ground_state": {"method": "r²SCAN", "program": "dft", "energy_above_hull_meV_per_atom": 41, "magnetic_order": "none"}, "notes_on_the_results": {"notes": ["The undoped crystal's own electrons and holes change the coefficient by 10 μV/K or more up to 10¹⁸ per cm³ at 600 K and up to 10¹⁹ at 900 K, and the second set's often at heavier doping and lower temperature too. Those values, of which some even have their sign reversed, hang on the gap, and on giving electrons and holes the same relaxation time. r²SCAN usually makes a gap too narrow. HSE06 gives these bands a gap of 1.17 eV.", "The bands have a gap of 0.49 eV, against a gap of 0.50 eV without spin–orbit coupling.", "Within 0.3 eV of their top, the valence bands have maxima at Γ (one valley), at Γ (one valley, 0.11 eV lower) and at Γ (one valley, 0.20 eV lower).", "The highest power factor is sought among the dopings of 10¹⁷ to 10²¹ per cm³ that give the coefficient the carriers' own sign, and leave the Fermi level within 0.5 eV of the gap. At 900 K it is still rising at one of those limits."]}, "run_times": {"this_property": ["r²SCAN+SOC single point with band energies, 4 runs (8 atoms, 5×5×5 k-mesh): from 30 s (bands at 72 k-points) to 86 s (bands at 250 k-points) on 16 vCPUs (AMD EPYC), summing to 3.8 min.", "BoltzTraP2, band interpolation and Boltzmann transport (8 atoms, 10 bands, 558 irreducible k-points): 46 s on 4 vCPUs (AMD EPYC).", "BoltzTraP2, band interpolation and search for valleys (8 atoms, 10 bands, 558 irreducible k-points): 39 s on 4 vCPUs (AMD EPYC).", "Together these used 66 vCPU-minutes."]}}